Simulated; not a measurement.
{"formula": "Li3AsSe4", "space_group": "Pmn2_1", "property": "Bader charges", "method": {"name": "r²SCAN, with Bader's analysis of the density", "program": "our DFT code", "known_error": "In our tests on over 100 crystals, our DFT code's and VASP's mean charges of an element differed by 0.01 e in the median, and by about 0.3 e at most, in perchlorates, where our DFT code's match a calculation with all the electrons."}, "notes": ["A Bader charge is not an oxidation state: in a salt it's usually smaller, and in an alloy it also counts how the atoms share the space.", "Our own script averages the atoms' charges, and gives any maximum of the density on a bond between two like atoms of a non-metal or metalloid to those atoms.", "The remaining notes are on the crystal's structure and ground state.", "The gap in r²SCAN is typically 20 to 30% too narrow, by our tests."], "values": {"mean_charges_e": {"Li": 0.88, "As": 0.72, "Se": -0.84}, "mean_basin_volumes_Å3": {"Li": 3.9, "As": 17.9, "Se": 40.8}}, "structure": {"cell": {"a": 8.272, "b": 7.016, "c": 6.637}, "sites": [["Li", "2a", 0, 0.1472, 0], ["Li", "4b", 0.2421, 0.3153, 0.4859], ["As", "2a", 0, 0.8196, 0.4875], ["Se", "2a", 0, 0.1306, 0.6078], ["Se", "2a", 0, 0.8072, 0.1361], ["Se", "4b", 0.2307, 0.6634, 0.6027]], "relaxed_in": "r²SCAN", "starting_structure": "a calculated one from the Alexandria database"}, "ground_state": {"method": "r²SCAN", "program": "our DFT code", "energy_above_hull_meV_per_atom": 15, "magnetic_order": "none"}, "run_times": {"this_property": ["Our DFT code, r²SCAN single point with Bader charges (16 atoms, 96 k-points): 42 s on 4 vCPUs (Intel Xeon)."]}}